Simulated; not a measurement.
{"formula": "Ba2LuWO6", "space_group": "R-3m", "property": "band gap", "method": {"name": "HSE06, without phonons or spin–orbit coupling", "program": "dft", "known_error": "In our one test on a magnet of a 4d or 5d metal HSE06's gap was about 2 eV wider than the measured one, and in 44 magnetic insulators of 3d metals it missed by 0.7 eV on average."}, "notes": ["Whether the gap is direct is judged in the zone of the magnetic cell, which is twice as large as the crystal's primitive cell and folds its bands.", "Spin–orbit coupling, which is left out, may change this gap.", "An atomic sphere holds only a third to three quarters of a 4d or 5d ion's spin.", "The remaining notes are on the crystal's structure and ground state.", "The gap in r²SCAN+U may be too narrow, but a U on Mo or W can also open a gap in a crystal that is really a metal.", "The magnetic orders were compared without spin–orbit coupling, which is strong on W, and can change which is lowest.", "r²SCAN+U can choose the wrong magnetic order, or give one to a crystal that really has none.", "A U can give moments to a compound with one d electron that really has none, as it does the metal SrVO₃, and VO₂, whose ions really pair.", "With a U, an order of the d orbitals can distort a crystal far more than it really does."], "caution": "Some of these results are doubtful; see the notes after them.", "structure": {"cell": {"a": 5.942, "c": 14.274}, "sites": [["Ba", "6c", 0, 0, 0.2511], ["Lu", "3a", 0, 0, 0], ["W", "3b", 0, 0, 0.5], ["O", "18h", 0.1596, 0.8404, 0.5777]], "relaxed_in": "r²SCAN+U (U = 3 eV on W)", "starting_structure": "a calculated one, made by putting other elements into a structure from the Materials Project or the Crystallography Open Database and relaxing it with the learned potential PET-OMat"}, "values": {"band_gap_eV": 0.82, "gap_type": "indirect", "least_direct_gap_eV": 1.32, "band_gap_with_spin_orbit_eV": null, "sizes_of_the_largest_moments_within_atomic_spheres_μB": {"W": 0.42}}, "ground_state": {"method": "r²SCAN+U", "program": "dft", "energy_above_hull_meV_per_atom": 6, "band_gap_eV": 1.02, "band_gap_with_spin_orbit_eV": 0.9, "magnetic_order": "antiferromagnetic"}, "notes_on_the_results": {"notes": ["HSE06 can hold up moments and open a false gap in a compound of a 4d or 5d metal that is really a metal, as many ruthenates and molybdates are.", "HSE06 with spin–orbit coupling isn't set up here for magnets. The change that the coupling makes in r²SCAN+U would leave a gap of 0.70 eV, but what it does to this partly filled shell there needn't hold in HSE06.", "The remaining notes are on the crystal's structure and ground state.", "The crystal's relaxation began in space group I4/mmm with 10 atoms in the primitive cell, and didn't keep that symmetry.", "The lowest calculated mixture of competing phases rests on the fitted energy of W, with which that metal's compounds are usually off by 0.1 eV for each of its atoms, and seldom by over 0.3. Alloys and other metal-rich compounds of W are left out in r²SCAN+U, and one of them might lower the mixture."]}, "run_times": {"this_property": ["HSE06 single point with band energies, 2 runs (20 atoms, 24 k-points, bands at 6 k-points, spin-polarised): 93 s to 2.1 min each on 16 vCPUs (Intel Xeon).", "PBEsol+U single point, 2 runs (20 atoms, 15 k-points, spin-polarised): 13 to 14 s each on 4 vCPUs (Intel Xeon).", "PBEsol+U search for the lowest filling of the orbitals (20 atoms, 15 k-points, spin-polarised, light settings): 2.5 min on 4 vCPUs (Intel Xeon).", "Together these used 70 vCPU-minutes."]}}